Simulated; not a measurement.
{"formula": "Li8P2Se", "space_group": "Immm", "property": "electric field gradients and quadrupole couplings", "method": {"name": "r²SCAN", "program": "dft", "known_error": "In our tests on 74 crystals, 83 quadrupole couplings of various elements lay typically 10% from the measured ones, and within 25% four times in five, though small ones can be far off."}, "notes": ["The gradients are for atoms at rest. Vzz is the tensor's principal value of largest size. A coupling is the size of eQVzz/h, for the isotope's tabulated quadrupole moment Q (Stone, IAEA, INDC(NDS)-0833, 2021). A site's number counts its element's sites in the structure's order.", "The remaining notes are on the crystal's structure and ground state.", "The gap in r²SCAN is typically 20 to 30% too narrow, by our tests."], "caution": "Some of these results are doubtful; see the notes after them.", "values": {"sites": {"Li1": {"Vzz_1e21_V_per_m2": -0.167, "asymmetry": 0.19, "Vzz_axis": "along c", "isotope": "7Li", "quadrupole_coupling_size_MHz": 0.162, "highest_NQR_line_MHz": 0.081}, "Li2": {"Vzz_1e21_V_per_m2": 0.058, "asymmetry": 0.64, "Vzz_axis": "along c", "isotope": "7Li", "quadrupole_coupling_size_MHz": 0.056, "highest_NQR_line_MHz": 0.03}, "Li3": {"Vzz_1e21_V_per_m2": 0.098, "asymmetry": 0.66, "Vzz_axis": "towards a neighbouring Li", "isotope": "7Li", "quadrupole_coupling_size_MHz": 0.095, "highest_NQR_line_MHz": 0.051}, "P": {"Vzz_1e21_V_per_m2": -1.41, "asymmetry": 0.65}, "Se": {"Vzz_1e21_V_per_m2": 4.27, "asymmetry": 0.85}}}, "structure": {"cell": {"a": 4.191, "b": 5.978, "c": 12.7}, "sites": [["Li", "4g", 0, 0.2864, 0], ["Li", "4i", 0, 0, 0.1815], ["Li", "8l", 0, 0.2313, 0.3421], ["P", "4j", 0.5, 0, 0.323], ["Se", "2b", 0, 0.5, 0.5]], "relaxed_in": "r²SCAN", "starting_structure": "a calculated one from the Alexandria database"}, "ground_state": {"method": "r²SCAN", "program": "dft", "energy_above_hull_meV_per_atom": 39, "magnetic_order": "none"}, "notes_on_the_results": {"notes": ["Where the asymmetry is near 1, Vzz's sign and axis say little."]}, "run_times": {"this_property": ["r²SCAN single point with electric field gradients (11 atoms, 243 k-points): 9 s on 4 vCPUs (Intel Xeon)."]}}